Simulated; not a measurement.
{"formula": "Mn5Si3", "space_group": "P6_3/mcm", "property": "relaxed structure and ground state", "method": {"name": "BLYP", "program": "dft", "in_general": "The crystal is relaxed with density functional theory in a plane-wave PAW code, using BLYP, a GGA functional, with spin. DFT starts from a learned potential's guess (PET-MAD or PET-OMat) where that lies near the starting structure, and from the starting structure too where the guess goes far. A few collinear magnetic orders are tried wherever a moment survives, and the relaxation keeps the starting symmetry unless such an order lowers it. All this is at 0 K, for perfectly ordered crystals, without zero-point energy, spin–orbit coupling, a Hubbard U or long-range dispersion forces."}, "structure": {"cell": {"a": 6.989, "c": 4.892}, "sites": [["Mn", "4d", "1/3", "2/3", 0], ["Mn", "6g", 0.248, 0, 0.25], ["Si", "6g", 0.6054, 0, 0.25]], "relaxed_in": "BLYP", "starting_structure": "a measured one from the Crystallography Open Database", "before_relaxation": {"space_group": "P6_3/mcm", "cell": {"a": 6.91, "c": 4.814}, "sites": [["Mn", "4d", "1/3", "2/3", 0], ["Mn", "6g", 0.2358, 0, 0.25], ["Si", "6g", 0.5992, 0, 0.25]]}}, "values": {"volume_Å3_per_atom": 12.93, "density_g_per_cm3": 5.76, "formation_energy_eV_per_atom": -0.13, "band_gap_eV": 0.0, "magnetic_order": "ferromagnetic", "net_spin_moment_μB_per_formula_unit": 11.84, "largest_atomic_spin_moment_μB": 2.74}, "measured": ["Measured at an unlisted temperature: a = 6.910 Å and c = 4.814 Å (Acta Chemica Scandinavica, 1960; COD 9016260). The relaxed volume is 4.0% larger. In the measured cell, the relaxed fractional coordinates put every atom within 0.09 Å of its measured place."], "notes_on_the_results": {"notes": ["Relaxed Mn₅Si₃: space group P6_3/mcm, 16 atoms in the primitive cell, 12.93 Å³ per atom, 5.76 g/cm³", "Neighbours: Mn1 has 8 Mn (2 at 2.45 and 6 at 2.94 Å) and 6 Si at 2.47 Å. Mn2 has 5 Si (2 at 2.41, 1 at 2.50 and 2 at 2.65 Å) and 10 Mn (4 at 2.94 and 6 at 3.00 Å). Si has 9 Mn at 2.41 to 2.65 Å and 2 Si at 2.86 Å.", "Formation energy: −0.130 eV per atom, from α-Mn (space group I-43m, taken as ferrimagnetic, unlike the real metal) and Si (space group Fd-3m).", "Magnetism: ferromagnetic, with a net moment of 11.84 μB per formula unit (μ₀M = 1.334 T). The moments within atomic spheres, whose radii are about 0.4 of each atom's shortest bond and so grow with it, are Mn1 1.84, Mn2 2.74, Si −0.12 μB.", "This is the lowest state found from 16 collinear starts. On the structure relaxed from parallel spins, rougher runs with fewer k-points give the states these energies in meV per Mn, by the share of pairs that are opposed: parallel, 0; none of Mn1–Mn1 at 2.45 Å and 1/3 of Mn1–Mn2 at 2.94 Å, +30; half of Mn1–Mn1 at 2.45 Å and 1/4 of Mn1–Mn2 at 2.94 Å, +41. With each relaxed and with the full k-points, the best other state lies 13.6 meV per Mn higher. The list leaves out further states, from +52 up.", "Band gap (BLYP): none, so it is a metal. The density of states at the Fermi level, averaged over about 0.1 eV, is 0.77 per eV per atom. Its spin polarisation is 15%, in favour of the minority spin."]}, "run_times": {"this_calculation": ["BLYP single point, 13 runs (16 atoms): from 5 s (175 k-points, light settings) to 54 s (490 k-points, spin-polarised) on 4 vCPUs, summing to 4.2 min.", "BLYP single point, 7 runs (spin-polarised): from 10 s (16 atoms, 175 k-points, light settings) to 49 s (32 atoms, 144 k-points, light settings) on 16 vCPUs, summing to 2.6 min.", "BLYP relaxation, 4 runs (spin-polarised): from 11 s (16 atoms, 288 k-points, 7 steps) to 32 s (32 atoms, 108 k-points, 9 steps) on 16 vCPUs (AMD EPYC), summing to 80 s.", "BLYP relaxation (16 atoms, 216 k-points, 7 steps): 13 s on 4 vCPUs (AMD EPYC).", "BLYP single point, 2 runs (16 atoms, 175 k-points, spin-polarised, light settings): 40 s each on 4 vCPUs (AMD EPYC).", "BLYP single point with band energies (16 atoms, 490 k-points, bands at 120 k-points, spin-polarised): 13 s on 16 vCPUs (AMD EPYC).", "Together these used 90 vCPU-minutes."]}}